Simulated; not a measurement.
{"formula": "NbRuCuSn", "space_group": "F-43m", "property": "Bader charges", "method": {"name": "r²SCAN, with Bader's analysis of the density", "program": "our DFT code", "known_error": "In our tests on over 100 crystals, our DFT code's and VASP's mean charges of an element differed by 0.01 e in the median, and by about 0.3 e at most, in perchlorates, where our DFT code's match a calculation with all the electrons."}, "notes": ["A Bader charge is not an oxidation state: in a salt it's usually smaller, and in an alloy it also counts how the atoms share the space.", "Our own script averages the atoms' charges, and gives any maximum of the density on a bond between two like atoms of a non-metal or metalloid to those atoms.", "The values leave out spin–orbit coupling.", "The remaining notes are on the crystal's structure and ground state.", "In an intermetallic compound, boride, carbide or silicide of a transition metal, the gap in r²SCAN can be too wide as well as too narrow."], "structure": {"cell": {"a": 6.324}, "sites": [["Nb", "4a", 0, 0, 0], ["Ru", "4c", 0.25, 0.25, 0.25], ["Cu", "4d", 0.75, 0.75, 0.75], ["Sn", "4b", 0.5, 0.5, 0.5]], "relaxed_in": "r²SCAN", "starting_structure": "a calculated one from the Open Quantum Materials Database"}, "values": {"mean_charges_e": {"Nb": 1.11, "Ru": -1.11, "Cu": -0.15, "Sn": 0.15}, "mean_basin_volumes_Å3": {"Nb": 14.2, "Ru": 18.9, "Cu": 12.6, "Sn": 17.5}}, "ground_state": {"method": "r²SCAN", "program": "our DFT code", "energy_above_hull_meV_per_atom": 105, "magnetic_order": "none"}, "run_times": {"this_property": ["Our DFT code, r²SCAN single point with Bader charges (4 atoms, 9×9×9 k-mesh): 7 s on 4 vCPUs (AMD EPYC)."]}}